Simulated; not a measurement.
{"formula": "Rb2CaPbSb2", "space_group": "Ibam", "property": "electric field gradients and quadrupole couplings", "method": {"name": "r²SCAN+rVV10", "program": "dft", "known_error": "In our tests on 74 crystals, 83 quadrupole couplings of various elements lay typically 10% from the measured ones, and within 25% four times in five, though small ones can be far off."}, "notes": ["The gradients are for atoms at rest. Vzz is the tensor's principal value of largest size. A coupling is the size of eQVzz/h, for the isotope's tabulated quadrupole moment Q (Stone, IAEA, INDC(NDS)-0833, 2021).", "Spin–orbit coupling is left out, which can move the gradients at and beside Pb and Sb. In our tests it moved some heavy elements' by next to nothing, and Bi's in Bi₂Se₃ by over half.", "We haven't compared a gradient at Pb with measurement, so the known error doesn't cover it.", "The remaining notes are on the crystal's structure and ground state.", "Without spin–orbit coupling, the gap in r²SCAN+rVV10 of a compound of Pb, Bi or Po can be far wider than the real one, as it is in PbTe and Bi₂Te₃."], "caution": "Some of these results are doubtful; see the notes after them.", "structure": {"cell": {"a": 7.418, "b": 17.129, "c": 7.57}, "sites": [["Rb", "8j", 0.2281, 0.3219, 0], ["Ca", "4a", 0, 0, 0.25], ["Pb", "4b", 0.5, 0, 0.25], ["Sb", "8j", 0.2405, 0.1041, 0]], "relaxed_in": "r²SCAN+rVV10", "starting_structure": "a calculated one from the Alexandria database"}, "values": {"sites": {"Rb": {"Vzz_1e21_V_per_m2": -0.95, "asymmetry": 0.86, "isotope": "87Rb", "quadrupole_coupling_size_MHz": 3.06, "highest_NQR_line_MHz": 1.71}, "Ca": {"Vzz_1e21_V_per_m2": -1.13, "asymmetry": 0.53, "isotope": "43Ca", "quadrupole_coupling_size_MHz": 1.12, "highest_NQR_line_MHz": 0.232}, "Pb": {"Vzz_1e21_V_per_m2": -7.84, "asymmetry": 0.2}, "Sb": {"Vzz_1e21_V_per_m2": 17.6, "asymmetry": 0.95, "Vzz_axis": "at 87° to its shortest bond (to Ca)", "isotope": "121Sb", "quadrupole_coupling_size_MHz": 231, "highest_NQR_line_MHz": 61.5}}}, "ground_state": {"method": "r²SCAN+rVV10", "program": "dft", "energy_above_hull_meV_per_atom": 27, "magnetic_order": "none"}, "notes_on_the_results": {"notes": ["By Löwdin's projections, Sb's p orbital along the axis of Vzz holds 1.22 electrons, and the two across it 1.46 each on average. These counts move charge from anions to cations, so they compare only between sites with like neighbours, and to about 0.03 electron. In our tests such counts followed large changes of a gradient, but not always those of about 10%.", "Where the asymmetry is near 1, Vzz's sign and axis say little."]}, "run_times": {"this_property": ["r²SCAN+rVV10 single point with electric field gradients (12 atoms, 75 k-points): 31 s on 4 vCPUs (Intel Xeon).", "r²SCAN+rVV10 single point (12 atoms, 75 k-points): 46 s on 4 vCPUs (Intel Xeon).", "Together these used 5.1 vCPU-minutes."]}}